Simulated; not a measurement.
{"formula": "MgCd3(CO3)4", "space_group": "R-3", "property": "electric field gradients and quadrupole couplings", "method": {"name": "r²SCAN", "program": "dft", "known_error": "In our tests on 74 crystals, 83 quadrupole couplings of various elements lay typically 10% from the measured ones, and within 25% four times in five, though small ones can be far off."}, "notes": ["The gradients are for atoms at rest. Vzz is the tensor's principal value of largest size. A coupling is the size of eQVzz/h, for the isotope's tabulated quadrupole moment Q (Stone, IAEA, INDC(NDS)-0833, 2021). A site's number counts its element's sites in the structure's order.", "The remaining notes are on the crystal's structure and ground state.", "The gap in r²SCAN is typically 20 to 30% too narrow, by our tests."], "caution": "Some of these results are doubtful; see the notes after them.", "values": {"sites": {"Mg": {"Vzz_1e21_V_per_m2": -0.03, "asymmetry": 0.0, "Vzz_axis": "along c", "isotope": "25Mg", "quadrupole_coupling_size_MHz": 0.147, "highest_NQR_line_MHz": 0.044}, "Cd1": {"Vzz_1e21_V_per_m2": -3.56, "asymmetry": 0.0}, "Cd2": {"Vzz_1e21_V_per_m2": -2.62, "asymmetry": 0.0}, "C1": {"Vzz_1e21_V_per_m2": 3.01, "asymmetry": 0.0}, "C2": {"Vzz_1e21_V_per_m2": 3.01, "asymmetry": 0.0}, "O1": {"Vzz_1e21_V_per_m2": -12.3, "asymmetry": 0.94, "isotope": "17O", "quadrupole_coupling_size_MHz": 7.62, "highest_NQR_line_MHz": 2.04}, "O2": {"Vzz_1e21_V_per_m2": 12.3, "asymmetry": 0.87, "isotope": "17O", "quadrupole_coupling_size_MHz": 7.63, "highest_NQR_line_MHz": 2.06}}}, "structure": {"cell": {"a": 4.859, "c": 31.943}, "sites": [["Mg", "3a", 0, 0, 0], ["Cd", "3b", 0, 0, 0.5], ["Cd", "6c", 0, 0, 0.2545], ["C", "6c", 0, 0, 0.1233], ["C", "6c", 0, 0, 0.3709], ["O", "18f", 0.0045, 0.2666, 0.8767], ["O", "18f", 0.0331, 0.7534, 0.6289]], "relaxed_in": "r²SCAN", "starting_structure": "a calculated one from the Materials Project"}, "ground_state": {"method": "r²SCAN", "program": "dft", "energy_above_hull_meV_per_atom": 2, "magnetic_order": "none"}, "notes_on_the_results": {"notes": ["Where the asymmetry is near 1, Vzz's sign and axis say little."]}, "run_times": {"this_property": ["r²SCAN single point with electric field gradients (20 atoms, 242 k-points): 4 s on 16 vCPUs (AMD EPYC)."]}}